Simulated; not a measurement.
{"formula": "SrGaSbO", "space_group": "P6_3mc", "property": "refractive index and optical absorption", "method": {"name": "r²SCAN by independent particles, moved to HSE06's gap, without excitons, local fields, phonons or spin–orbit coupling", "program": "dft", "known_error": "In our tests on 54 crystals with direct gaps over 1.2 eV, it missed the refractive index measured below the gap by 3% on average, while Abbe numbers were about a quarter too high, and absorption near the edge was often only half the measured."}, "notes": ["If p, d or f levels of Sb form a band edge, spin–orbit coupling mixes them, which can shrink the spread between polarisations.", "The onsets share the error of HSE06's gap. In our tests on 150 semiconductors to which it gave 1 to 4 eV, HSE06 missed the measured gap by 0.3 eV on average, and was up to about 1 eV too narrow in ionic ones.", "The remaining notes are on the crystal's structure and ground state.", "The gap in r²SCAN is typically 20 to 30% too narrow, by our tests.", "With spin–orbit coupling a gap in r²SCAN is usually too narrow, so it needn't be nearer the real one than the gap without."], "caution": "Some of these results are doubtful; see the notes after them.", "values": {"refractive_index_at_long_wavelengths": 2.79, "electronic_permittivity": 7.86, "refractive_index_at_589_nm": 3.52, "refractive_index_at_589_nm_by_polarisation": {"across c": 4.03, "along c": 2.52}, "birefringence_at_long_wavelengths": 0.615, "birefringence_at_589_nm": 1.506, "abbe_number": null, "onset_of_direct_absorption_at_1_per_μm_eV": 2.07, "onset_above_band_gap_eV": 0.39, "onset_of_direct_absorption_at_10_per_μm_eV": 2.76, "direct_absorption_at_589_nm_per_μm": 3.0, "efficiency_of_an_ideal_solar_cell_0.5_μm_thick_by_direct_absorption_percent": 16.7}, "structure": {"cell": {"a": 4.216, "c": 12.336}, "sites": [["Sr", "2b", "1/3", "2/3", 0], ["Ga", "2a", 0, 0, 0.2012], ["Sb", "2b", "1/3", "2/3", 0.2857], ["O", "2a", 0, 0, 0.0501]], "relaxed_in": "r²SCAN", "starting_structure": "a guess, made by putting other elements into another crystal's structure, and relaxing or resizing it with learned potentials"}, "ground_state": {"method": "r²SCAN", "program": "dft", "energy_above_hull_meV_per_atom": 7, "magnetic_order": "none"}, "notes_on_the_results": {"notes": ["Every transition is moved up by 0.33 eV, which makes the least direct gap 2.03 eV, as in HSE06. The band gap in HSE06 is 1.68 eV, and without phonons nothing is absorbed between the two.", "The transition across r²SCAN's least direct gap, at Γ, is allowed: its Kane energy 2|p|²/m is 6.17 eV, as a mean over polarisations (9.3 across c and 0.00 along c). Several states lie at each end, and the Kane energy is summed over those at one end. Another strong transition lies only 0.13 eV higher, and isn't counted.", "Some polarisation reaches 1 per μm at 2.06 eV, and at 3.33 eV all of them do, a spread of 1.27 eV. By axis, it is first reached at 2.06 eV across c and 3.33 eV along c.", "Up to 9 eV, the mean ε₂, smoothed, has peaks of 19 at 3.4 eV, 10 at 4.4 eV and 11 at 6.1 eV.", "Light of 589 nm lies above the direct gap, so the index there is the real part of a complex one, which we haven't tested and which can change fast with the wavelength. The mean index rises by 0.1764 from 656 to 486 nm, for an Abbe number of 14.3, which doesn't count, since the crystal absorbs at or near those wavelengths.", "The mean indices, the absorption, its onsets and the efficiency are from n and k averaged over the three principal polarisations, whose permittivities are the eigenvalues of the complex tensor. The electronic permittivity is the mean of those eigenvalues in the static limit, and so needn't be the mean index squared. At 589 nm the three polarisations have indices of 2.52, 4.03 and 4.03, and coefficients 4πk/λ of under 0.01, 4.4 and 4.4 per μm. Where the polarisations differ much, a real film or powder can be far from their mean, depending on its grains' size and orientation.", "Sunlight (AM1.5G) offers 23.2 mA/cm² above the band gap of 1.68 eV, of which a film 500 nm thick on a mirror, with no reflection at its front, absorbs 13.3 by direct transitions. With only the radiative loss of a perfect absorber with that gap, a film's efficiency would be 16.7%. With so indirect a gap a real film also absorbs with a phonon's help, as silicon does, and could be far more efficient.", "Spin–orbit coupling, which is left out, narrows the least direct gap by 0.23 eV, and may move the onsets by as much. The absorption at 589 nm could then be much stronger.", "The remaining notes are on the crystal's structure and ground state.", "The crystal lies 7 meV per atom above another structure of this formula, one from our own calculations in space group R3m."]}, "run_times": {"this_property": ["HSE06 single point with band energies (8 atoms, 147 k-points, bands at 3 k-points): 37 s on 16 vCPUs (AMD EPYC).", "r²SCAN single point with independent-particle optics, 2 runs (8 atoms, 147 k-points): 13 s (1 k-point for the optics, 25 empty bands) and 3.0 min (46 empty bands) on 4 vCPUs (AMD EPYC).", "Together these used 23 vCPU-minutes."]}}